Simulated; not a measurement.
{"formula": "In2O3", "space_group": "Ia-3", "property": "point defect", "of": {"defect": "Mo on In's site", "site": ["In", "24d", 0.2839, 0, 0.25]}, "method": {"name": "r²SCAN supercell at one k-point, searched from several starting structures in PBEsol, corrected for its size, and set against HSE06's band edges, with the energies of the states that are stable or nearly so from a larger supercell of 160 atoms", "program": "VASP 6.6.1, with our DFT code for the band edges and the permittivity, and pydefect 0.10.1 for the correction", "known_error": "This sort of defect wasn't checked systematically, but donors' levels deeper than 0.1 eV were 0.4 eV from measured ones on average, and anion vacancies' 0.6 eV; formation energies were 0.5 eV off for Schottky and Frenkel pairs, nearly all in halides, and a like calculation of neutral oxygen vacancies was 0.8 eV off; those tests had no larger supercell."}, "notes": ["Where Mo has a partly filled d or f shell, its levels are less sure, since r²SCAN misplaces such a shell.", "Only the nearest neighbours are listed, so longer bonds may be left out. An element's sites are numbered in the order in which the structure lists them. HSE06 often makes so wide a gap too narrow, by a few tenths of an eV or, in the widest, by over 2 eV, so levels may lie further from one edge or both than is given, and one just inside the true gap may be missed. The edges' error also passes into the formation energies of charged states, and of those with a shallow or localised carrier.", "The remaining notes are on the crystal's structure and ground state.", "The gap of an oxide of Zn, Cd, In or tetravalent Sn in r²SCAN is often half the real one."], "caution": "Some of these results are doubtful; see the notes after them.", "values": {"host_band_gap_eV": 2.6, "stable_charges": [3, 2, 1], "further_charges_may_be_stable": true, "transition_levels": [{"charges": "+3/+2", "above_valence_band_eV": 1.76, "below_conduction_band_eV": 0.84}, {"charges": "+2/+1", "above_valence_band_eV": null, "below_conduction_band_eV": null}], "formation_energy_with_fermi_level_at_valence_band_top_eV": {"+3": -6.62, "+2": -4.86, "+1": null}, "formation_energy_with_fermi_level_in_mid_gap_eV": -2.72, "growth_for_these_energies": {"favours_the_defect": "most", "chemical_potentials_from_elements_at_0_K_eV": {"Mo": -0.2, "In": -0.03}, "in_equilibrium_with": ["solid InO from Alexandria", "solid MoO₂ from the Materials Project"]}, "unpaired_electrons": {"+3": 0, "+2": 1}, "capture_of_a_carrier": {"charge_before": 2, "captures": "hole", "zero_phonon_line_eV": 1.76, "relaxation_energy_eV": 0.77, "mean_phonon_energy_meV": 72, "huang_rhys_factor": 10.7, "classical_barrier_to_nonradiative_capture_eV": 0.32, "emission_peak_if_radiative_eV": 0.99, "emission_width_at_300_K_eV": 0.59}}, "structure": {"cell": {"a": 10.158}, "sites": [["In", "8a", 0, 0, 0], ["In", "24d", 0.2839, 0, 0.25], ["O", "48e", 0.0954, 0.1402, 0.6321]], "relaxed_in": "r²SCAN", "starting_structure": "a measured one from the Crystallography Open Database"}, "ground_state": {"method": "r²SCAN", "program": "our DFT code", "energy_above_hull_meV_per_atom": 0, "magnetic_order": "none"}, "notes_on_the_results": {"notes": ["Charges from +3 to −1 were calculated, in a supercell of 80 atoms whose images lie 10.2 Å apart. There, at one mean-value k-point, away from Γ, VASP relaxed 39 defect structures with PBEsol, and then, with r²SCAN, the best at each charge that the defect held. A relaxation stops, often at its first step in the second functional, once it is predicted to gain under 4 meV more in the first or 8 meV in the second, and that gain is counted. One that runs out of steps may have up to 50 meV left. The size correction (after Kumagai and Oba) uses a static permittivity of 10.5. Each of two sites of In had its own search through the charges. The numbers here are for the site In2, on which the defect costs least in PBEsol at a charge of +3.", "Aligned by the mean electrostatic potential, HSE06's valence-band top lies 0.72 eV below r²SCAN's, and its conduction-band bottom 0.21 eV above r²SCAN's, whose gap is 1.66 eV with the supercell's settings. Unless it is said below, a deep level stays put while those edges move, so its depth changes by that edge's shift.", "With r²SCAN, VASP also relaxed the states that are stable or nearly so in a larger supercell, of 160 atoms whose images lie 14.4 Å apart, and corrected them likewise. That changed their energies by −0.03 eV at +3 and −0.04 eV at +2. The results include those changes, while the structures, the relaxation that follows a capture and any other state's energy are the first cell's. Counting from the valence-band top, the first cell alone gave (+3/+2) at 1.77 eV; (+2/+1) not settled; (+1/0) not settled.", "The level (+2/+1) isn't given: a further electron may well be held like the one before it, but this method can't show how deeply. It isn't known whether the defect can turn negative.", "At a charge of +3, it has 6 O at 1.86 to 2.14 Å, where In had 6 O at 2.14 to 2.23 Å. At a charge of +2, with one unpaired electron and 84% of the atoms' spin on one Mo, it has 6 O at 1.90 to 2.17 Å, where In had 6 O at 2.14 to 2.23 Å.", "At a charge of +2 the defect can capture a hole from the valence-band top, which frees 1.76 eV. The atoms then move, by 1.6 amu^½ Å in mass-weighted distance, and give 0.77 eV to phonons, so the emission peaks at 0.99 eV. Of that relaxation, 0.30 eV is the correction for the cell's size, mostly for the ions' polarisation beyond it. The motion and its forces are only those within the cell. By the forces that set off that motion, the phonons' mean energy is 72 meV, and so the Huang–Rhys factor is 11. That makes the band 0.55 eV wide at half its height in the cold, and 0.59 eV at 300 K. The two states' parabolas cross 0.32 eV up, which is the classical barrier to capture without light. Any error in HSE06's gap passes into these energies. Stiff modes rule the phonons' mean energy, so the Huang–Rhys factor is a lower bound. The hole is taken from its band's edge, though by this method it first traps itself in this crystal, by 0.34 eV, which would lower the zero-phonon line by as much. In our tests in GaN, this method's emission peaks were 0.15 to 0.9 eV too low.", "The levels on the other site are only for information, and are from r²SCAN's energies in the first supercell, counted from HSE06's valence-band top. On In1 it costs 0.50 eV more in mid-gap, and has (+3/+2) at 1.63 eV; (+2/+1) at 2.20 eV; (+1/0) not settled. So a lower state on another site may have been missed.", "These further numbers aren't settled. By r²SCAN's own states, at +3, +2 and +1, (+2/+1) lies 1.11 eV inside the conduction band. A carrier in a wide orbital is counted from its band edge there, and moves with it from r²SCAN to HSE06. The energy of so spread an electron depends on the cell. At its one k-point, the perfect crystal's lowest empty level lies 0.92 eV above the conduction-band bottom.", "Whether a charge more negative than +1 is stable isn't known, since that turns on an energy that this method can't give.", "These numbers aren't settled, and are only for information. With the Fermi level at the valence-band top, the formation energy came out at −2.36 eV or less at a charge of +1 and 0.21 eV or less at 0. A bound isn't a run's energy, but that of the next charge with a weakly bound carrier added.", "O₂ is taken as no richer than at 1000 K and 1 bar, and all else is at 0 K. With the Fermi level less than 2.43 eV above the valence-band top its energy is below zero, so it would form until it had pushed the Fermi level back."]}, "run_times": {"this_property": ["Our DFT code, r²SCAN single point (40 atoms, 3×3×3 k-mesh): 7 s on 4 vCPUs (AMD EPYC).", "Our DFT code, HSE06 single point with band energies (40 atoms, 3×3×3 k-mesh, bands at 4 k-points): 1.7 min on 32 vCPUs (AMD EPYC).", "Our DFT code, r²SCAN single point with band energies (40 atoms, 32 k-points, bands at 4 k-points): 18 s on 4 vCPUs (AMD EPYC).", "Our DFT code, r²SCAN DFPT Γ-point phonons, permittivity and Born charges with their ground state (40 atoms, 3×3×3 k-mesh, 3×3×3 k-mesh for the density and further k-points of its own for the field's response): 2.6 min on 16 vCPUs (AMD EPYC).", "pydefect, finite-size charge corrections, 44 runs: 2 to 3 s each on 4 vCPUs, summing to 94 s.", "Its runs, timed or not, include those on the perfect crystal, and any on an element, but not those behind its hull of competing phases."]}}